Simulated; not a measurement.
{"material": "HfO2 with Ca on 3.12% of the cation sites and Mo on 3.12% of the cation sites, stress-free", "series": ["Fluorite oxides with 1 Ca on cation sites and 1 Mo on cation sites, in a cell of 32 formula units, stress-free: the host changes", "HfO2 with 1 X on cation sites and 1 Mo on cation sites, in a cell of 32 formula units, stress-free: the element X changes", "HfO2 with n Ca on cation sites and n Mo on cation sites, in a cell of 32 formula units, stress-free: the number n changes"], "method": "Plane-wave PAW DFT in our DFT code, with static nuclei, in a neutral periodic cell of 32 formula units, Hf30CaMoO64. Structures were searched with the learned potential PET-MAD, which also proposed the steps, and relaxed on r²SCAN+rVV10's forces at the k-point (¼, ¼, ¼). Values in r²SCAN, PBEsol and LDA are each relaxed again in that functional, on its own lattice, and HSE06's are single points on the r²SCAN+rVV10 structures. Energies, gaps and charges are taken on four k-points that include Γ, after a search for lower electronic states, which also tries spin in the main method, and in the others if the gap is narrow. A gap is between the last filled and the first empty level there, a defect's included. The smooth cutoff is centred at 570 eV, or 510 eV in HSE06. The cell's edges are free and its angles held, but for the monoclinic phase's own. The polar phase's long axis is a, its polar and spacer layers alternate along b, and its polar axis is c. Space groups are those of the pure oxides. Each phase was tested for a plateau by relaxing its atoms further, towards 0.001 eV/Å, and then its cell if they moved, and any fall of over 0.5 meV per formula unit was kept. The cations are in one fixed quasi-random arrangement. Coordinations are Hoppe's effective ones, with their weighted bond lengths. The search for the tetragonal phase leans against forms in which Hf and Zr lose their eighth bond, and of two searches for a sevenfold phase, one that keeps it whole is preferred to one that half collapses. Two cells' levels are lined up by the mean electrostatic potential at their O atoms. There is no vibrational, surface or interface energy.", "known_errors": ["The checks against measurements give mean differences, for r²SCAN+rVV10 unless another method is named. Our marks were set beforehand. A value's is in brackets, and changes between compositions or stresses have to be within 50% of their size, with 80% going the right way.", "The polar phase's lattice constants, against measured ones of HfO2 with Ce, Y or Zr and of ZrO2: 0.6% off on 16 values (mark 1%). This met our marks.", "The HSE06 gap, against a film of Hf0.5Zr0.5O2: 6% too high on 1 value (mark 10%). This met our marks.", "The tetragonal phase's energy over the monoclinic's at 0 K, against the heats of that change in hot HfO2 and ZrO2: 28% too high on 2 values (mark 30%); the change is 98% off. This missed our marks.", "Whether the dopants with which one lab found a high remanent polarisation (Y, La, Sr, Ba, Nd, Sm and Er) favour polar over monoclinic HfO2, at 6.25%, more than those with a low one (Al, Ga, In, Mg, Co and Ni): 42 of 42 pairs go the right way. This met our marks. The order within either group wasn't tested.", "Which way HfO2's phases move with more Y, Sr, Ba, Mg or Ce, against experiment: 5 of 6 go the right way. This met our marks. The wrong one is Mg's.", "Other dopants weren't checked, nor the effects of vacancies or strain.", "VASP's r²SCAN+rVV10 differs by 6% on 23 energies (of 36 meV per formula unit on average).", "In undoped crystals, on 33 energies (of 47 meV per formula unit on average), the differences from the RPA are 6% for r²SCAN+rVV10, 33% for r²SCAN, 13% for PBEsol, 35% for LDA and 50% for HSE06.", "A doped cell's stress-free phases are searched twice, the second time harder. So a lower form may remain.", "Another quasi-random arrangement of the dopants changed 84 energies between phases by 24% on average, and 28 meV per formula unit at most."], "doubts": ["Some of these results are doubtful; see the notes after them."], "energy_over_the_polar_phase_meV_per_formula_unit": {"monoclinic (P2₁/c)": {"r²SCAN+rVV10": -38.1, "r²SCAN": -54.2, "PBEsol": -54.5, "LDA": -44.1, "HSE06": -60.9, "methods_agree_on_the_sign": "yes"}, "antipolar orthorhombic (Pbca)": {"r²SCAN+rVV10": -20.1, "r²SCAN": -15.5, "PBEsol": -17.2, "LDA": -19.7, "HSE06": -12.4, "methods_agree_on_the_sign": "yes"}, "tetragonal (P4₂/nmc)": {"r²SCAN+rVV10": 45.7, "r²SCAN": 44.6, "PBEsol": 43.1, "LDA": 40.0, "HSE06": 36.2, "methods_agree_on_the_sign": "yes"}, "non-polar orthorhombic (Pbcn)": {"r²SCAN+rVV10": 56.7, "r²SCAN": 12.2, "PBEsol": 52.4, "HSE06": -13.5, "methods_agree_on_the_sign": "no among these, but there is no value in LDA"}}, "lowest_of_these": {"r²SCAN+rVV10": "monoclinic", "r²SCAN": "monoclinic", "PBEsol": "monoclinic", "LDA": "monoclinic", "HSE06": "monoclinic"}, "r²SCAN+rVV10_over_the_polar_phase_in_two_other_quasi_random_arrangements_searched_once_meV_per_formula_unit": [{"monoclinic": -40.0, "antipolar": -21.5, "tetragonal": 37.7, "Pbcn": 45.3}, {"monoclinic": -41.7, "antipolar": -16.7, "tetragonal": 44.0, "Pbcn": 49.0}], "changes": {"from": "HfO2, stress-free", "the monoclinic (P2₁/c) phase's energy over the polar phase's, in meV per formula unit": {"r²SCAN+rVV10": 6.1, "r²SCAN": 7.5, "PBEsol": 6.3, "LDA": 5.5, "HSE06": 8.4, "methods_agree_on_the_sign": "yes"}, "the antipolar orthorhombic (Pbca) phase's energy over the polar phase's, in meV per formula unit": {"r²SCAN+rVV10": -0.3, "r²SCAN": 0.5, "PBEsol": -0.5, "LDA": -1.1, "HSE06": 1.0, "methods_agree_on_the_sign": "too close to tell"}, "the tetragonal (P4₂/nmc) phase's energy over the polar phase's, in meV per formula unit": {"r²SCAN+rVV10": -35.6, "r²SCAN": -38.1, "PBEsol": -32.2, "LDA": -28.3, "HSE06": -41.0, "methods_agree_on_the_sign": "yes"}, "the non-polar orthorhombic (Pbcn) phase's energy over the polar phase's, in meV per formula unit": {"r²SCAN+rVV10": -9.2, "r²SCAN": -8.2, "PBEsol": -10.2, "HSE06": -9.4, "methods_agree_on_the_sign": "yes among these, but there is no value in LDA"}, "the polar phase's gap, in eV": {"r²SCAN+rVV10": -2.97, "r²SCAN": -2.93, "PBEsol": -2.62, "LDA": -2.64, "HSE06": -3.15, "methods_agree_on_the_sign": "yes"}, "the polar phase's last filled and first empty levels, in eV": {"HSE06": [0.13, -3.02]}}, "phases": {"polar orthorhombic (Pca2₁)": {"search": "PET-MAD relaxed 51 starts, of which 51 kept this phase, and r²SCAN+rVV10 refined 2.", "r²SCAN+rVV10": {"a_b_c_A": [5.237, 5.022, 5.051], "volume_per_cation_site_A3": 33.21, "by_element": {"Ca": {"coordination": 6.8, "bond_A": 2.291, "bader_charge_e": 1.58}, "Hf": {"coordination": 6.7, "bond_A": 2.129, "bader_charge_e": 2.73}, "Mo": {"coordination": 6.1, "bond_A": 1.965, "bader_charge_e": 2.85}, "O": {"coordination": 3.3, "bond_A": 2.121, "bader_charge_e": -1.35}}, "mean_anion_shifts_from_fluorite_A": {"tetragonal_along_a": 0.354, "polar_along_c": 0.284, "antipolar_along_c": 0.285}, "rms_shift_from_the_pure_phase_A": 0.08}, "r²SCAN": {"a_b_c_A": [5.256, 5.035, 5.067]}, "PBEsol": {"a_b_c_A": [5.234, 5.022, 5.05]}, "LDA": {"a_b_c_A": [5.185, 4.981, 5.004]}, "gap_eV": {"r²SCAN+rVV10": 2.01, "r²SCAN": 2.05, "PBEsol": 1.76, "LDA": 1.73, "HSE06": 2.99}}, "monoclinic (P2₁/c)": {"search": "PET-MAD relaxed 51 starts, of which 51 kept this phase, and r²SCAN+rVV10 refined 2.", "r²SCAN+rVV10": {"a_b_c_A": [5.254, 5.093, 5.189], "angles_deg": [90.0, 90.0, 99.2], "volume_per_cation_site_A3": 34.26, "by_element": {"Ca": {"coordination": 6.7, "bond_A": 2.279, "bader_charge_e": 1.57}, "Hf": {"coordination": 6.7, "bond_A": 2.124, "bader_charge_e": 2.72}, "Mo": {"coordination": 6.0, "bond_A": 1.962, "bader_charge_e": 2.85}, "O": {"coordination": 3.4, "bond_A": 2.12, "bader_charge_e": -1.34}}}, "r²SCAN": {"a_b_c_A": [5.296, 5.118, 5.186], "angles_deg": [90.0, 90.0, 99.4]}, "PBEsol": {"a_b_c_A": [5.269, 5.101, 5.18], "angles_deg": [90.0, 90.0, 99.6]}, "LDA": {"a_b_c_A": [5.209, 5.052, 5.145], "angles_deg": [90.0, 90.0, 99.5]}, "gap_eV": {"r²SCAN+rVV10": 1.9, "r²SCAN": 1.89, "PBEsol": 1.63, "LDA": 1.65, "HSE06": 2.86}, "last_filled_and_first_empty_levels'_shifts_from_the_polar_phase_eV": {"HSE06": [0.01, -0.13]}}, "antipolar orthorhombic (Pbca)": {"search": "PET-MAD relaxed 51 starts, of which 51 kept this phase, and r²SCAN+rVV10 refined 2.", "r²SCAN+rVV10": {"a_b_c_A": [5.221, 4.995, 5.054], "volume_per_cation_site_A3": 32.94, "by_element": {"Ca": {"coordination": 6.8, "bond_A": 2.297, "bader_charge_e": 1.58}, "Hf": {"coordination": 6.8, "bond_A": 2.132, "bader_charge_e": 2.73}, "Mo": {"coordination": 6.4, "bond_A": 1.977, "bader_charge_e": 2.85}, "O": {"coordination": 3.4, "bond_A": 2.124, "bader_charge_e": -1.35}}}, "r²SCAN": {"a_b_c_A": [5.23, 5.01, 5.07]}, "PBEsol": {"a_b_c_A": [5.219, 4.994, 5.052]}, "LDA": {"a_b_c_A": [5.177, 4.952, 5.006]}, "gap_eV": {"r²SCAN+rVV10": 2.1, "r²SCAN": 2.09, "PBEsol": 1.83, "LDA": 1.84, "HSE06": 3.08}, "last_filled_and_first_empty_levels'_shifts_from_the_polar_phase_eV": {"HSE06": [-0.12, -0.03]}}, "tetragonal (P4₂/nmc)": {"search": "PET-MAD relaxed 59 starts, of which 58 kept this phase, and r²SCAN+rVV10 refined 6.", "r²SCAN+rVV10": {"a_b_c_A": [5.186, 5.066, 5.063], "volume_per_cation_site_A3": 33.25, "by_element": {"Ca": {"coordination": 7.7, "bond_A": 2.344, "bader_charge_e": 1.59}, "Hf": {"coordination": 6.5, "bond_A": 2.132, "bader_charge_e": 2.74}, "Mo": {"coordination": 4.0, "bond_A": 1.795, "bader_charge_e": 2.81}, "O": {"coordination": 3.2, "bond_A": 2.115, "bader_charge_e": -1.35}}, "rms_shift_from_the_pure_phase_A": 0.2, "share_of_Hf_and_Zr_with_eight_bonds_of_those_that_vacancies_allow": 0.87}, "r²SCAN": {"a_b_c_A": [5.211, 5.077, 5.077]}, "PBEsol": {"a_b_c_A": [5.179, 5.065, 5.062]}, "LDA": {"a_b_c_A": [5.104, 5.024, 5.011]}, "gap_eV": {"r²SCAN+rVV10": 2.68, "r²SCAN": 2.69, "PBEsol": 2.39, "LDA": 2.27, "HSE06": 3.69}, "last_filled_and_first_empty_levels'_shifts_from_the_polar_phase_eV": {"HSE06": [-0.18, 0.51]}}, "non-polar orthorhombic (Pbcn)": {"search": "PET-MAD relaxed 51 starts, of which 51 kept this phase, and r²SCAN+rVV10 refined 2.", "r²SCAN+rVV10": {"a_b_c_A": [5.715, 4.907, 5.205], "volume_per_cation_site_A3": 36.5, "by_element": {"Ca": {"coordination": 5.9, "bond_A": 2.267, "bader_charge_e": 1.59}, "Hf": {"coordination": 5.8, "bond_A": 2.078, "bader_charge_e": 2.73}, "Mo": {"coordination": 5.4, "bond_A": 1.902, "bader_charge_e": 2.9}, "O": {"coordination": 2.8, "bond_A": 2.069, "bader_charge_e": -1.35}}}, "r²SCAN": {"a_b_c_A": [5.75, 4.908, 5.227]}, "PBEsol": {"a_b_c_A": [5.722, 4.908, 5.204]}, "gap_eV": {"r²SCAN+rVV10": 2.62, "r²SCAN": 2.61, "PBEsol": 2.36, "HSE06": 3.61}, "last_filled_and_first_empty_levels'_shifts_from_the_polar_phase_eV": {"HSE06": [-0.36, 0.26]}}}, "r²SCAN+rVV10_structure_of_the_polar_phase": {"cell_A": [[10.474, 0.0, 0.0], [0.0, 10.044, 0.0], [0.0, 0.0, 10.102]], "fractional_positions": {"Ca": "0.0128 0.0075 0.0011", "Hf": "0.0180 0.0090 0.4991; 0.9824 0.2399 0.2498; 0.9854 0.2385 0.7510; 0.0146 0.5088 0.9996; 0.0147 0.5096 0.5010; 0.9807 0.7459 0.2538; 0.9824 0.7425 0.7518; 0.2321 0.0122 0.2489; 0.2327 0.0069 0.7491; 0.2616 0.2368 0.9913; 0.2667 0.2402 0.5005; 0.2337 0.5079 0.7517; 0.2695 0.7454 0.9964; 0.2646 0.7430 0.5022; 0.5156 0.0097 0.0007; 0.5168 0.0057 0.5004; 0.4894 0.2395 0.2540; 0.4841 0.2392 0.7504; 0.5173 0.5075 0.9985; 0.5175 0.5048 0.5022; 0.4834 0.7436 0.2476; 0.4857 0.7400 0.7486; 0.7354 0.0111 0.2481; 0.7348 0.0093 0.7517; 0.7672 0.2407 0.0008; 0.7689 0.2411 0.5023; 0.7325 0.5112 0.2502; 0.7350 0.5074 0.7497; 0.7685 0.7415 0.9973; 0.7645 0.7421 0.5016", "Mo": "0.2316 0.5114 0.2483", "O": "0.1372 0.1602 0.1315; 0.1182 0.1474 0.3761; 0.1327 0.1435 0.6217; 0.1287 0.1549 0.8664; 0.0713 0.4220 0.1938; 0.1891 0.4158 0.4196; 0.0688 0.4084 0.6768; 0.1845 0.4133 0.9348; 0.1444 0.6390 0.1320; 0.1161 0.6431 0.3735; 0.1349 0.6428 0.6253; 0.1167 0.6436 0.8780; 0.0722 0.9081 0.1988; 0.1885 0.9138 0.4356; 0.0665 0.9089 0.6784; 0.1925 0.9054 0.9210; 0.3820 0.1183 0.1251; 0.3682 0.1052 0.3750; 0.3836 0.1061 0.6234; 0.3702 0.1007 0.8739; 0.3104 0.3627 0.1933; 0.4349 0.3378 0.4325; 0.3162 0.3396 0.6803; 0.4306 0.3398 0.9316; 0.3791 0.6003 0.1285; 0.3543 0.6010 0.3674; 0.3842 0.6038 0.6215; 0.3691 0.6051 0.8738; 0.3202 0.8445 0.1757; 0.4347 0.8343 0.4300; 0.3193 0.8379 0.6792; 0.4401 0.8355 0.9325; 0.6310 0.1472 0.1258; 0.6181 0.1447 0.3757; 0.6340 0.1441 0.6252; 0.6140 0.1450 0.8763; 0.5636 0.4094 0.1803; 0.6845 0.4086 0.4296; 0.5668 0.4086 0.6802; 0.6818 0.4093 0.9302; 0.6306 0.6451 0.1252; 0.6107 0.6426 0.3757; 0.6337 0.6429 0.6250; 0.6194 0.6445 0.8741; 0.5653 0.9135 0.1831; 0.6842 0.9105 0.4305; 0.5658 0.9099 0.6798; 0.6837 0.9133 0.9332; 0.8739 0.1135 0.1319; 0.8690 0.1056 0.3766; 0.8848 0.1037 0.6242; 0.8590 0.1165 0.8685; 0.8214 0.3493 0.1791; 0.9365 0.3398 0.4317; 0.8186 0.3406 0.6791; 0.9384 0.3384 0.9347; 0.8862 0.6092 0.1251; 0.8633 0.6055 0.3761; 0.8836 0.6051 0.6248; 0.8678 0.5940 0.8750; 0.8157 0.8411 0.1804; 0.9341 0.8372 0.4340; 0.8141 0.8390 0.6797; 0.9270 0.8266 0.9229"}}, "notes_on_the_results": {"doubts": ["In LDA, the Pbcn phase relaxed to a structure nearer to the polar phase. It ended 0.08 Å rms from the pure polar phase, with 0 atoms over 0.7 Å from its sites, and 2% of the way to another variant of it."]}, "run_times": ["one phase's search with PET-MAD, and its r²SCAN+rVV10 relaxations in our DFT code, 20 runs (96 atoms): 184 to 1,190 s each on 8 vCPUs (AMD EPYC 9755, Intel Xeon, Intel Xeon 6975P-C).", "tighter r²SCAN+rVV10 relaxations of the phases in our DFT code, 15 runs (96 atoms): 74 to 135 s each on 8 vCPUs (AMD EPYC 9755, Intel Xeon 6975P-C).", "r²SCAN+rVV10 single points in our DFT code, with a search for lower electronic states and Bader charges (96 atoms): 2,262 s on 8 vCPUs (AMD EPYC 9755).", "the phases, bands and saddle relaxed again in r²SCAN, in our DFT code, with steps from PET-MAD (96 atoms): 3,590 s on 8 vCPUs (AMD EPYC 9755).", "tighter r²SCAN relaxations of the phases in our DFT code (96 atoms): 364 s on 8 vCPUs (AMD EPYC 9755).", "r²SCAN single points in our DFT code, with a search for lower electronic states (96 atoms): 1,223 s on 8 vCPUs (AMD EPYC 9755).", "the phases, bands and saddle relaxed again in PBEsol, in our DFT code, with steps from PET-MAD (96 atoms): 2,081 s on 8 vCPUs (AMD EPYC 9755).", "tighter PBEsol relaxations of the phases in our DFT code (96 atoms): 371 s on 8 vCPUs (AMD EPYC 9755).", "PBEsol single points in our DFT code, with a search for lower electronic states (96 atoms): 281 s on 8 vCPUs (AMD EPYC 9755).", "the phases, bands and saddle relaxed again in LDA, in our DFT code, with steps from PET-MAD (96 atoms): 4,545 s on 8 vCPUs (AMD EPYC 9755).", "tighter LDA relaxations of the phases in our DFT code (96 atoms): 219 s on 8 vCPUs (AMD EPYC 9755).", "LDA single points in our DFT code, with a search for lower electronic states (96 atoms): 205 s on 8 vCPUs (AMD EPYC 9755).", "HSE06 single points in our DFT code, with a search for lower electronic states, 2 runs (96 atoms): 83 s each on one H100.", "r²SCAN+rVV10 single points in our DFT code, with a search for lower electronic states, 3 runs (96 atoms): 266 to 400 s each on 8 vCPUs (AMD EPYC 9755)."]}